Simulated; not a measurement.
{"formula": "TlBiTe2", "space_group": "R-3m", "property": "an insulator's band gap by Slater's half-occupation idea, a semilocal stand-in for GW", "method": {"name": "the DFT-1/2 method, starting from the crystal as relaxed in r²SCAN+rVV10", "program": "VASP 6.6.1; Quantum ESPRESSO 7.5 for the free atoms' tabulated potentials", "run_in": "PBEsol-1/2", "in_general": "Ferreira, Marques and Teles's method (2008) adds to PBEsol the change in an atom's potential on losing half an electron, cut off to give the widest gap. It is self-consistent, without spin–orbit coupling. Against Tran and Blaha's measured gaps (2017), ours average 0.3 eV too wide for 32 semiconductors (at worst 1.0), and too narrow for five wide-gap oxides (0.5), seven wide-gap halides (1.0), and copper(I) oxide and halides (0.9). Quantum ESPRESSO's atomic code gives that change in the potential, and VASP the levels. Our own scripts trim the change, add it to the PAW data, choose the shells and radii, and find the band edges.", "caveats": ["Its base functional and its rule for d shells were kept here partly because the alternatives overshot measured gaps further, and this crystal may have been among those compared."]}, "caution": "Some of these results are doubtful; see the notes after them.", "values": {"band_gap_in_PBEsol-1/2_in_eV": 1.33, "excess_of_the_least_direct_gap_over_the_band_gap_in_PBEsol-1/2_in_eV": 0}, "structure": {"cell": {"a": 4.522, "c": 23.504}, "sites": [["Tl", "3a", 0, 0, 0], ["Bi", "3b", 0, 0, 0.5], ["Te", "6c", 0, 0, 0.242]], "relaxed_in": "r²SCAN+rVV10", "starting_structure": "a calculated one from the Materials Project"}, "notes_on_the_results": {"notes": ["Band gap in PBEsol-1/2, by VASP, on the structure that r²SCAN+rVV10 gave: 1.33 eV, direct, at Γ.", "In plain PBEsol, the valence top's projection on the atoms' orbitals is 53% Te p, 29% Tl s and 14% Bi s. Half an electron was taken from each of Te 5p and Tl 6s.", "The radii were scanned on a coarser k-mesh, where plain PBEsol gives a gap of 0.31 eV. With Te 5p's potential cut off at 1.81, 2.12 and 2.48 Å, the gap is 1.17, 1.33 and 1.21 eV, against 0.54 without it, so 2.14 Å was taken, at the peak of a curve through those. With Tl 6s's potential cut off at 1.47, 1.72 and 2.01 Å, the gap is 1.28, 1.33 and 1.29 eV, against 0.97 without it, so 1.72 Å was taken.", "With the correction, the projection is 58% Te p, 26% Tl s and 14% Bi s at the valence top, and 63% Bi p and 21% Te s at the conduction bottom. The tin and lead chalcogenides that we tested have such a top too, and their gaps came out too wide by about 0.6 eV or more, partly for want of spin–orbit coupling.", "Band gap in r²SCAN+rVV10 itself, by our DFT code in the ground state: 0.55 eV, direct, at Γ."], "on_the_method": {"caveats": ["With the correction, the projection is 58% Te p, 26% Tl s and 14% Bi s at the valence top, and 63% Bi p and 21% Te s at the conduction bottom. The tin and lead chalcogenides that we tested have such a top too, and their gaps came out too wide by about 0.6 eV or more, partly for want of spin–orbit coupling."]}}, "run_times": {"this_calculation": ["VASP, PBEsol-1/2 ground state and band-edge search, with the coarser runs that choose the correction (4 atoms, 196 k-points): 2.7 min on 16 vCPUs (Intel Xeon)."]}}